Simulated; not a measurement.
{"step": "Ru(CH2CHCH2)2(cod)* → Ru(CH2CHCH2)2* + cod*", "covered_by": "CH2CHCH2*, 3 in the cell, or 1.9 a nm²", "abbreviations": {"cod": "1,5-cyclooctadiene, C8H12"}, "face": "Ru(0001)", "about": "Part of a network of reactions for the thermal atomic layer deposition of Ru on itself. The slab was cut from the crystal at rev-vdW-DF2's lattice (a = 2.711, c = 4.276 Å), and is 6.4 Å thick, with its lowest 50% of atoms held. In rev-vdW-DF2's tests of this slab with Cl, CO and an adatom, a finer k-mesh than the energies' moved an energy of adsorption by up to 0.01 eV (0.5%), a wider cell (where the site was the same) by 0.01 eV (0.6%), and more held layers by 0.07 eV (3.3%), where the percentages are of those energies' mean size.", "method": "Plane-wave PAW DFT in our DFT code. rev-vdW-DF2 made the structures and vibrations, from starts that learned potentials proposed, and r²SCAN+rVV10, optB88-vdW and RPBE are single points on those structures. optB88-vdW is close kin to rev-vdW-DF2, so their agreement shows little. RPBE has no dispersion, so it binds large fragments too weakly, to the slab and to each other. A star marks what is adsorbed. Energies are electronic, with no zero-point energy unless they say so. PET-MAD ran with D3 dispersion. The slab is Ru100, with its lowest 50 atoms held, in a cell of 1.59 nm² by 27.5 Å, with a dipole correction. Its k-mesh is 2×2 shifted for structures and 3×3 shifted for energies, which are extrapolated from a Gaussian smearing of 0.2 eV. Each energy had a search for lower electronic states. rev-vdW-DF2's also tested for a magnet, and the other methods have spin only where it found one. In a bond or a structure the slab's atoms are marked (s) and the layer's (l), and z is from the slab's highest atom under the layer alone. Atoms count as bonded within 1.22 times the sum of their covalent radii plus 0.1 Å, and hollows of different stacking aren't told apart. Wavenumbers are with the slab held still, so by the reduced mass the stretch of a bond to one of its atoms is too low, by up to about half where that atom is much the lighter. The layer is held still too, so the stretch of a heavy atom's bond to one of its light atoms can be several times too low. The layer's copies are spectators, and whatever the equation names is added to them. Every structure has that same count, which stay whole on the slab but are arranged anew, and its energy is taken against the layer alone, as its own search arranged it, which needn't be the lowest way. What is added can squeeze the spectators into the rest of a small cell, which can cost more than on a wide face at this coverage. Only a metal atom that is added, bare or in a complex, may bond to spectators, and not if one of its ligands is their like. Any other bond to one counts as another species, and so as another step. Whether such a layer would form, or last at a process's temperature, isn't tested here. Each reactant and product is at its lowest found, in a cell of its own with the whole layer. But Ru(CH2CHCH2)2(cod)* was sought by landing the free molecule, so a lower form may lie behind a barrier. A path may pass through such a form, and the values still count from the given one.", "the_layer_alone_in_rev-vdW-DF2": {"copies_by_their_bonds": {"C to 1 Ru (×2); C to 2 Ru": 3}}, "search": "The learned potential PET-MAD began 64 scans, tried tops in 208 further arrangements of the spectators, and refined the lowest. DFT tried 3 of its lowest paths, and a lower one may exist. Moves between sites, of the spectators too, are taken to be faster than the step.", "known_errors": ["Against 15 barriers of small molecules on Ru, Rh, Ir and NiAl, derived from measurements (three are those of functionals that match molecular beams, one of them RPBE), the mean absolute error was 0.41 eV (46% of the mean size) in rev-vdW-DF2, 0.50 (55%) in r²SCAN+rVV10, 0.35 (39%) in optB88-vdW and 0.16 (18%) in RPBE. On average rev-vdW-DF2 put the 7 from the gas 0.56 eV (77%) too low, the 5 splittings on the surface 0.29 eV (31%) too low and the 3 recombinations 0.28 eV (22%) too high. In rev-vdW-DF2, 29 differences between them of over 0.2 eV (0.87 on average) were 58% off, and 86% had the right sign. So rev-vdW-DF2 missed our pass mark (0.2 eV and 25%, with differences under 50% off and 85% right in sign). RPBE met it. Trends between faces are barely tested. No measured case had a halogen, a precursor or a large ligand, or was on Mo or a silicide.", "In all 26 whole reactions that were checked against tabulated enthalpies (of metal halides, carbonyls and RuO₄), all four methods put the way from the gaseous precursor to the film too far uphill, by a mean 1.6 to 1.9 eV a molecule (47% to 57% of the mean size). Their spread doesn't show this error, and how it's shared among the steps is unknown.", "That check is of clean faces. Among spectators only two values were checked, water's binding among O on Ru and CO's barrier to burning among O on Rh (with 0.44 of a layer, against the measured 0.5), and the mean absolute error was 0.18 eV (20% of the mean size) in rev-vdW-DF2, 0.33 (37%) in r²SCAN+rVV10, 0.18 (21%) in optB88-vdW and 0.27 (30%) in RPBE. These are too few for a pass.", "A lower arrangement may exist. A fragment that is no step's reactant has seldom had such a start.", "Of 161 random states and tops on covered faces, a search twice as long from another seed found one lower by over 0.1 eV for 29 (18%), by 1.12 eV at most, and only a higher one for 25. It found one for 1 of the 2 that had none.", "In 14 random cases with no spin in the narrower cells, VASP's r²SCAN+rVV10 gave the saddles' heights over their two ends within 0.008 eV of this program's on average (1.0% of their mean size), and 0.04 eV at worst."], "outcome": "The top is a saddle that was converged on DFT's forces, with a negative curvature along its mode. DFT relaxations from its two sides gave the structures before and after it. Those could stop at 0.05 eV/Å, so either may be a shelf and no true minimum. It's the highest point of a path of several stages, not all of which DFT followed. The saddle's mode hardly changes the reacting Ru–C distance, so it's mainly another motion, such as a turn, a slide or an approach to the slab.", "top_above_the_reactants_eV": {"covered": {"rev-vdW-DF2": 2.06, "r²SCAN+rVV10": 1.83, "optB88-vdW": 2.19, "RPBE": 2.61, "range": "0.78 eV, 36% of their mean size (0.36 eV without RPBE)"}}, "top_above_the_free_molecule_eV": {"covered": {"r²SCAN+rVV10": 0.22, "optB88-vdW": 0.83, "RPBE": 3.32, "signs": "agree"}}, "rates": {"about": "By transition-state theory, at kT/h over the highest in free energy of the top and the two sides, with no tunnelling, diffusion or count of equivalent paths. Where two fragments meet, a constant is per site, and is to be multiplied by both coverages. The adsorbate's atoms vibrate harmonically on a rigid slab, with imaginary modes and those under 50 cm⁻¹ raised to that, which understates the entropy of what is loosely bound. They leave out the layer's own vibrations and the entropy of its arrangements. The products apart have no energy here, so no rise to them is counted.", "°C": [200, 300, 400], "forward": {"rev-vdW-DF2_zero_point_change_to_the_top_eV": -0.2, "rev-vdW-DF2_prefactor_over_the_top_at_300_°C_per_s": "2.1e+14", "log10_rate_constant_per_s": {"rev-vdW-DF2": [-5.6, -2.0, 0.5], "r²SCAN+rVV10": [-3.2, 0.0, 2.2], "optB88-vdW": [-7.0, -3.2, -0.5], "RPBE": [-11.5, -6.9, -3.6], "range": [8.3, 6.9, 5.8], "range_without_RPBE": [3.8, 3.2, 2.7]}}, "from_the_gas": {"about": "Of an ideal gas that is trapped at every collision, and then either leaves or takes this step, on 15 sites a nm². It assumes a free way to where the path begins, which may be a ready hole in the layer, so the real chance may be orders of magnitude lower.", "collisions_per_site_and_s_at_10_Pa": [4700.0, 4300.0, 4000.0], "log10_chance_per_collision_if_the_way_in_is_free": {"rev-vdW-DF2": [-9.2, -8.0, -7.2], "r²SCAN+rVV10": [-3.3, -3.2, -3.0], "optB88-vdW": [-9.7, -8.5, -7.6], "RPBE": [-36.3, -30.5, -26.3], "range": [33.0, 27.3, 23.3], "range_without_RPBE": [6.4, 5.3, 4.6]}}}, "in_rev-vdW-DF2": {"apart": {"Ru(CH2CHCH2)2(cod)*": "C to 1 Ru; C to 3 Ru; H to 1 Ru (×2)"}, "along_the_path": {"before": {"eV_against_the_top_on_the_structures_mesh": -1.14, "parting_Ru1–C28_Å": 2.38, "bonded": "H to 1 Ru (×2); C to 1 Ru (×3); C to 3 Ru"}, "top": {"eV_against_the_top_on_the_structures_mesh": 0.0, "parting_Ru1–C28_Å": 2.63, "bonded": "H to 1 Ru (×2); C to 1 Ru (×3); C to 3 Ru"}, "after": {"eV_against_the_top_on_the_structures_mesh": -0.23, "parting_Ru1–C28_Å": 3.69, "bonded": "C to 1 Ru (×3); C to 3 Ru; H to 1 Ru (×3)"}}, "at_the_top": {"bonds_to_the_slab_Å": {"H11–Ru(s)": [1.95], "C13–Ru(s)": [2.2], "C15–Ru(s)": [2.19, 2.35, 2.41], "H17–Ru(s)": [1.98], "C28–Ru(s)": [2.2], "C30–Ru(s)": [2.25]}, "own_bonds_Å": {"Ru1–C2": 2.08, "Ru1–C5": 2.06, "C2–C5": 1.44, "Ru1–C7": 2.09, "C5–C7": 1.43, "Ru1–C10": 2.01, "C10–H11": 1.16, "C10–C13": 1.49, "C13–C15": 1.47, "C15–H17": 1.14, "C18–C20": 1.34, "C20–C22": 1.5, "C22–C25": 1.53, "C25–C28": 1.51, "C28–C30": 1.43, "C30–C32": 1.52, "C18–C35": 1.5, "C32–C35": 1.54}, "bader_charge_e": -0.53, "bader_charges_e": {"Ru1": 0.54, "C2": -0.12, "C5": -0.08, "C7": -0.13, "C10": -0.1, "C13": -0.11, "C15": -0.29, "C18": -0.03, "C20": -0.05, "C22": 0.02, "C25": 0.04, "C28": -0.17, "C30": -0.12, "C32": 0.05, "C35": 0.05}, "work_function_eV": {"the_layer_alone": 4.36, "with_it": 3.71}, "wavenumbers_cm-1": "68i 31 40 53 60 66 83 86 98 113 130 142 152 186 214 241 277 287 322 338 344 354 361 384 440 449 453 468 528 581 602 614 652 669 693 708 730 736 772 783 793 808 833 858 884 888 890 900 906 914 935 965 974 984 989 991 997 1045 1061 1064 1075 1102 1111 1123 1155 1160 1184 1186 1204 1206 1251 1274 1280 1289 1291 1301 1314 1330 1339 1363 1374 1382 1392 1398 1411 1434 1442 1459 1658 2298 2470 2609 2742 2752 2760 2767 2893 2906 2937 2944 2954 2966 2966 2969 3001 3011 3012 3015 3040 3041 3063", "to_the_nearest_spectators_Å": ["H12–H(l) 1.96", "H33–H(l) 2.01", "H27–H(l) 2.85"]}}, "notes": ["The clean face's top is no saddle.", "In RPBE the reactant lies above the free molecule at this structure, so barriers and rates from that state mean little there."], "doubts": ["Some of these results are doubtful; see the notes after them."], "notes_on_the_results": {"doubts": ["On PET-MAD 13 of 112 starts of Ru(CH2CHCH2)2(cod)* on the clean face broke up, so it may split as it lands. Its state is only the lowest that stayed whole."]}, "run_times": ["a search for a fragment's layers with the learned potential PET-MAD (212 atoms): 12,002 s on 16 vCPUs (Intel Xeon).", "anneals by molecular dynamics, and relaxations with a learned potential, and not DFT (124 atoms): 135 s on one shared H100.", "relaxations with a learned potential, and not DFT (124 atoms): 1 s on one shared H100.", "rev-vdW-DF2 relaxation of a slab in our DFT code, 4 runs (124 atoms): 267 to 619 s each on 16 vCPUs (Intel Xeon).", "rev-vdW-DF2 single point on a slab in our DFT code, with a search for lower electronic states, 4 runs (124 to 161 atoms): 49 to 1,223 s each on 16 vCPUs (AMD EPYC, Intel Xeon).", "a search for a fragment's poses with the learned potential PET-MAD (137 atoms): 1,658 s on 16 vCPUs (Intel Xeon).", "a search for a step's saddles with the learned potential PET-MAD, 2 runs (137 to 161 atoms): 5,181 to 10,015 s each on 16 vCPUs (Intel Xeon).", "a search for a fragment's poses among spectators with the learned potential PET-MAD (161 atoms): 582 s on 16 vCPUs (AMD EPYC).", "rev-vdW-DF2 search for a saddle and its ends in our DFT code, with the learned potential PET-MAD choosing the steps (161 atoms): 4,981 s on 16 vCPUs (Intel Xeon).", "r²SCAN+rVV10 single point on a slab in our DFT code, with a search for lower electronic states, 2 runs (124 to 161 atoms): 367 to 409 s each on 16 vCPUs (AMD EPYC).", "optB88-vdW single point on a slab in our DFT code, with a search for lower electronic states, 2 runs (124 to 161 atoms): 197 to 205 s each on 16 vCPUs (AMD EPYC, Intel Xeon).", "RPBE single point on a slab in our DFT code, with a search for lower electronic states, 2 runs (124 to 161 atoms): 111 to 157 s each on 16 vCPUs (AMD EPYC, Intel Xeon).", "rev-vdW-DF2 force constants of an adsorbate by finite differences in our DFT code, 7 runs (161 atoms): 1,122 to 3,163 s each on 16 vCPUs (AMD EPYC, Intel Xeon)."]}